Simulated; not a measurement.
{"formula": "C13H15NO4S", "space_group": "P2_1", "property": "band gap", "method": {"name": "HSE06, without phonons or spin–orbit coupling, but for the values that name the coupling", "program": "dft", "known_error": "In our tests on crystals of molecules or rare-gas atoms, HSE06's gap was 2 to 4.6 eV narrower than our G₀W₀'s and 3.8 narrower than one measured band gap, though 0.3 above one edge of absorption."}, "notes": ["HSE06's band edges were sought on its k-mesh, at points where the ground state's bands lie at or near their edges, and where its own levels pointed to a narrower gap. So a place that symmetry doesn't fix is usually taken from those bands, and is only rough.", "Coordinates of k are in the reciprocal axes of the conventional cell."], "structure": {"cell": {"a": 10.844, "b": 5.072, "c": 11.662, "beta": 99.99}, "sites": [["C", "2a", 0.0359, 0, 0.2805], ["C", "2a", 0.0526, 0.881, 0.3902], ["C", "2a", 0.0752, 0.4397, 0.8119], ["C", "2a", 0.1198, 0.1903, 0.2563], ["C", "2a", 0.1318, 0.1618, 0.8091], ["C", "2a", 0.1533, 0.9557, 0.474], ["C", "2a", 0.1581, 0.0357, 0.9294], ["C", "2a", 0.2206, 0.2659, 0.3416], ["C", "2a", 0.2375, 0.1487, 0.4515], ["C", "2a", 0.2701, 0.4679, 0.7569], ["C", "2a", 0.318, 0.9064, 0.0873], ["C", "2a", 0.3966, 0.5447, 0.3952], ["C", "2a", 0.4014, 0.6802, 0.0666], ["H", "2a", 0.0118, 0.2325, 0.589], ["H", "2a", 0.0555, 0.4919, 0.8973], ["H", "2a", 0.0666, 0.0305, 0.7549], ["H", "2a", 0.1076, 0.2829, 0.1712], ["H", "2a", 0.1678, 0.8611, 0.5588], ["H", "2a", 0.2351, 0.8418, 0.1205], ["H", "2a", 0.3032, 0.0659, 0.7462], ["H", "2a", 0.3146, 0.2053, 0.5191], ["H", "2a", 0.3494, 0.5335, 0.009], ["H", "2a", 0.368, 0.0541, 0.1454], ["H", "2a", 0.3607, 0.6257, 0.4697], ["H", "2a", 0.4377, 0.5839, 0.1493], ["H", "2a", 0.4436, 0.6985, 0.3538], ["H", "2a", 0.4629, 0.3857, 0.4248], ["H", "2a", 0.4806, 0.7481, 0.0283], ["O", "2a", 0.0743, 0.9427, 0.9728], ["O", "2a", 0.1801, 0.6111, 0.7922], ["O", "2a", 0.2782, 0.0436, 0.9767], ["O", "2a", 0.2968, 0.4524, 0.3088], ["N", "2a", 0.2421, 0.2121, 0.7583], ["S", "2a", 0.3936, 0.6141, 0.718]], "relaxed_in": "r²SCAN+rVV10", "starting_structure": "a measured one from the Crystallography Open Database"}, "values": {"band_gap_eV": 4.44, "gap_type": "indirect", "valence_top_at": "near k = (0.47, 0.41, −0.01)", "conduction_bottom_at": "Γ", "least_direct_gap_eV": 4.52, "least_direct_gap_at": "zone-boundary point k = (0.5, 0, −0.5)", "band_gap_with_spin_orbit_eV": 4.44}, "ground_state": {"method": "r²SCAN+rVV10", "program": "dft", "energy_above_hull_meV_per_atom": 208, "band_gap_eV": 3.62, "magnetic_order": "none"}, "notes_on_the_results": {"notes": ["Spin–orbit coupling doesn't change the gap in r²SCAN on this structure, and so is taken not to change HSE06's."]}, "run_times": {"this_property": ["HSE06 single point with band energies (68 atoms, 12 k-points, bands at 7 k-points): 62 s on 16 vCPUs (Intel Xeon).", "r²SCAN single point, 2 runs (68 atoms): 10 s (16 k-points) and 19 s (72 k-points) on 16 vCPUs.", "r²SCAN single point with band energies, 2 runs (68 atoms, 16 k-points): 44 s (bands at 47 k-points) and 46 s (bands at 43 k-points) on 16 vCPUs (Intel Xeon).", "r²SCAN+SOC single point with band energies (68 atoms, 16 k-points, with a search for the band edges over many further k-points): 6.1 min on 16 vCPUs (Intel Xeon).", "Together these used 2.4 vCPU-hours.", "Of these, the runs added for a study of the band edges with spin–orbit coupling (methods run: r²SCAN, r²SCAN+SOC) used 2.2 vCPU-hours.", "A calculation may also rest on runs that weren't added for it."]}}